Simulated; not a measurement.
{"formula": "MnPt6Zn5", "space_group": "Cmmm", "property": "orbital make-up of the electronic states", "method": {"name": "r²SCAN, with Löwdin's projections of the states", "program": "our DFT code", "known_error": "In our tests on 61 crystals, our DFT code and VASP agreed within 0.05 eV on a centre and 1 point on a share nine times in ten, but another choice of orbitals often changes a share by 10 to 60% of itself, and typically moves a centre by 0.1 eV, or by 0.3 for an early metal's d and 0.7 for a metal's p."}, "notes": ["Our DFT code projects the states on free atoms' orbitals, made orthogonal by Löwdin's method, and our own script averages over energy, so counts and shares are approximate.", "A shell's centre is the mean energy of the middle 80% of its filled states, over all its element's atoms, and its marks are the means around their 10% and 90% points. Its count includes its share of the bonds, so a formally empty shell has one too.", "In our tests against measurement (in arXiv:1505.05245 and arXiv:2007.11150), r²SCAN put the d states of Zn and Cd 1.6 to 3.2 eV too high.", "Energies are from the Fermi level, and states are counted down to −12 eV, or −17 for Zn 3d. A shell may have gaps between its marks, so its centre is a mean and needn't be a level. Weight in a distant band can pull a mark far out, and the centre too.", "Densities of states are of both spins, and are converged to about 5%, except beside narrow peaks and in dips. Those at the Fermi level are averaged over about 0.1 eV, so beside a steep edge they take in its tail.", "These states are calculated without spin–orbit coupling, which would split Pt 5d.", "The remaining notes are on the crystal's structure and ground state.", "r²SCAN can give a metal moments that are too large, or that the real one lacks, and can choose the wrong order."], "caution": "Some of these results are doubtful; see the notes after them.", "structure": {"cell": {"a": 4.039, "b": 12.118, "c": 6.998}, "sites": [["Mn", "2a", 0, 0, 0], ["Pt", "4l", 0, 0.5, 0.2531], ["Pt", "8n", 0, 0.1673, 0.2517], ["Zn", "2d", 0, 0, 0.5], ["Zn", "4i", 0, 0.334, 0], ["Zn", "4j", 0, 0.3339, 0.5]], "relaxed_in": "r²SCAN", "starting_structure": "a calculated one from the Alexandria database"}, "values": {"filled_shells": {"Mn 3d": {"electrons_per_atom": 5.5, "centre_eV": -3.22, "lower_mark_eV": -5.3, "upper_mark_eV": -1.3}, "Pt 5d": {"electrons_per_atom": 9.3, "centre_eV": -3.45, "lower_mark_eV": -6.1, "upper_mark_eV": -1.6}, "Zn 3d": {"electrons_per_atom": 10.0, "centre_eV": -7.43, "lower_mark_eV": -7.9, "upper_mark_eV": -6.3}}, "states_at_the_fermi_level_per_eV_per_atom": 0.24, "mean_states_per_eV_per_atom_in_ranges_from_the_fermi_level": {"−1.5 to 0 eV": 0.41, "−0.3 to 0 eV": 0.24, "0 to 0.3 eV": 0.21, "0 to 1.5 eV": 0.29}, "shares_at_the_fermi_level_percent": {"Pt 5d": 40, "Mn 3d": 7, "Zn 3d": 1, "the rest": 51}, "states_at_the_fermi_level_per_eV_per_atom_of_its_element": {"Mn 3d": 0.21, "Pt 5d": 0.19, "Zn 3d": 0.008}}, "ground_state": {"method": "r²SCAN", "program": "our DFT code", "energy_above_hull_meV_per_atom": 7, "magnetic_order": "antiferromagnetic"}, "notes_on_the_results": {"notes": ["Within 1.5 eV of the Fermi level the density of states, per eV and atom and averaged over about 0.1 eV, is highest (0.81) at −1.35 eV. Within 1.5 eV of the Fermi level it is lowest (0.20) at +0.30 eV.", "The rest of the states lies in shells that aren't named, such as most elements' outer s, or in no orbital, as between the atoms. At the Fermi level it is so large that the named shells are a poor description. Most metals' empty p shells aren't projected on, so their neighbours' counts and shares take in part of that weight."]}, "run_times": {"this_property": ["Our DFT code, r²SCAN single point with density of states (24 atoms, 135 k-points, 960-point k-mesh for the density of states, spin-polarised): 2.1 min on 16 vCPUs (AMD EPYC)."]}}